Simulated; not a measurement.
{"formula": "Cs3Mn2Cl2F5", "space_group": "I4/mmm", "property": "magnetic ground state among collinear orders", "method": {"name": "r²SCAN+U (U = 1.7 eV on Mn)", "program": "our DFT code", "known_error": "On oxides and halides with a U in our tests, it told rightly whether a magnet has a net moment or is an antiferromagnet in 158 of 184, missed measured ordered moments by 0.3 μB on average, and gave an order to 10 of 11 that really have none. Its competing phases and elements may have used any of our builds. Put on one zero, their energies agreed within 0.13 meV per atom in nine of ten, but about one magnetic run in fifty ended in another state."}, "notes": ["The moments are spins alone, and a site's is that within a sphere whose radius is about 0.4 of its atom's shortest bond.", "In our tests on five chlorides and bromides, the gap in r²SCAN with a U was up to 1.5 eV too narrow. We have tested no fluoride, whose gap may be several eV too narrow."], "caution": "Some of these results are doubtful; see the notes after them.", "values": {"magnetic_order": "antiferromagnetic", "kind_of_order_is_decided_in_this_method": true, "net_moment_μB_per_formula_unit": 0.0, "site_moments_μB": {"Mn": [4.22, -4.22]}, "list_of_orders": [{"order": "the ground state's order (spins opposed in all of the Mn–Mn pairs at 4.17 Å, all at 4.56 Å and half at 8.84 Å)", "energy_meV_per_magnetic_atom": -13.3}, {"order": "spins opposed in none of the Mn–Mn pairs at 4.17 Å, all at 4.56 Å and half at 8.84 Å", "energy_meV_per_magnetic_atom": -9.8}, {"order": "spins opposed in all of the Mn–Mn pairs at 4.17 Å, half at 4.56 Å and half at 8.84 Å", "energy_meV_per_magnetic_atom": -8.8}, {"order": "spins opposed in none of the Mn–Mn pairs at 4.17 Å, half at 4.56 Å and half at 8.84 Å", "energy_meV_per_magnetic_atom": -5.0}, {"order": "parallel spins", "energy_meV_per_magnetic_atom": 0}]}, "structure": {"cell": {"a": 4.556, "c": 24.815}, "sites": [["Cs", "2a", 0, 0, 0], ["Cs", "4e", 0, 0, 0.1689], ["Mn", "4e", 0, 0, 0.4159], ["Cl", "4e", 0, 0, 0.3147], ["F", "2b", 0, 0, 0.5], ["F", "8g", 0, 0.5, 0.0833]], "relaxed_in": "r²SCAN+U (U = 1.7 eV on Mn)", "starting_structure": "a calculated one from the Alexandria database"}, "ground_state": {"method": "r²SCAN+U", "program": "our DFT code", "energy_above_hull_meV_per_atom": 54}, "repeats": [{"of": "relaxation and ground state", "report": ["VASP relaxed Cs₃Mn₂Cl₂F₅ again in r²SCAN+U, from our DFT code's structure but with its own starting spins, with VASP's own PAW files. Our DFT code's values are in brackets.", "It has space group I4/mmm, with a = 4.554 Å (4.556 Å), c = 24.829 Å (24.815 Å), and no atom shifted by more than 0.004 Å within the cell.", "Formation energy: −2.682 eV per atom (−2.693).", "Volume: 21.46 Å³ per atom (21.46).", "Gap: 4.79 eV (4.91).", "Net moment: 0.00 μB per formula unit (0.00).", "Largest site moment: 4.24 μB (4.22).", "VASP's U acts within its atomic spheres, on other orbitals than our DFT code's, so the codes differ more than they would without a U. VASP's fitted energies for Mn, Cl and F were matched to our DFT code's results, so the formation energies agree partly by construction.", "Magnetism: antiferromagnetic, with no net moment. Spins are opposed in all of the Mn–Mn pairs at 4.17 Å and in all at 4.55 Å. The pairs that F bridges at over 140° are Mn–F–Mn at 4.17 Å (180°) and 4.55 Å (179°), all opposed. The moments within atomic spheres, whose radii are about 0.4 of each atom's shortest bond and so grow with it, are Mn ±4.24 μB.", "This is the lowest state found from eight collinear starts. On the structure relaxed from parallel spins, rougher runs with fewer k-points give the states these energies in meV per Mn, by the share of Mn–Mn pairs that are opposed: this order (all at 4.17 Å, all at 4.55 Å and half at 8.85 Å), −15.3; none at 4.17 Å, all at 4.55 Å and half at 8.85 Å, −11.8; all at 4.17 Å, half at 4.55 Å and half at 8.85 Å, −9.6; none at 4.17 Å, half at 4.55 Å and half at 8.85 Å, −5.8; parallel, 0. With the full k-points, and relaxed only where that promised a gain, this state lies 13.4 meV per Mn below parallel spins. Relaxing this order promised next to no gain, so its structure is the one to which the parallel start relaxed. The list leaves out further states, from −4.1 up."], "run_times": {"this_calculation": ["VASP, r²SCAN+U single point, 9 runs (spin-polarised, light settings): from 3.0 min (12 atoms, 32 k-points) to 24 min (24 atoms, 16 k-points) on 4 vCPUs, summing to 2.0 h.", "VASP, r²SCAN+U single point, 5 runs (spin-polarised): from 3.6 min (12 atoms, 128 k-points) to 13 min (24 atoms, 64 k-points) on 16 vCPUs (AMD EPYC), summing to 35 min.", "The learned potential PET-OMat, finite-difference Hessian to precondition DFT's relaxation (12 atoms): 10 s on 4 vCPUs (AMD EPYC).", "VASP, r²SCAN+U relaxation (12 atoms, 25 k-points, spin-polarised, 3 steps): 5.5 min on 16 vCPUs (AMD EPYC).", "VASP, r²SCAN+U single point with band energies (24 atoms, 64 k-points, bands at 58 k-points, spin-polarised): 32 min on 16 vCPUs (AMD EPYC).", "Together these used 27 vCPU-hours."]}}], "notes_on_the_results": {"notes": ["By their coarse meshes of k-points, the list's energies can be several meV off.", "Spins are opposed in all of the Mn–Mn pairs at 4.17 Å and in all at 4.56 Å. The pairs that F bridges at over 140° are Mn–F–Mn at 4.17 Å (180°) and 4.56 Å (179°), all opposed.", "This is the lowest state found from eight collinear starts. The list's distances and energies, per Mn, are from rougher runs with fewer k-points, on the structure relaxed from parallel spins. With the full k-points, and relaxed only where that promised a gain, this state lies 13.3 meV per Mn below parallel spins. Relaxing this order promised next to no gain, so its structure is the one to which the parallel start relaxed. The list leaves out further states, from −4.1 up."]}}